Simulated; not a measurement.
{"material": "CaAl₂ on 3C-SiC(110)", "family": "contacts to silicon carbide", "design": {"semiconductor": "3C-SiC", "face": "(110)", "contact": "CaAl2"}, "name": "CaAl₂ on 3C-SiC(110)", "semiconductor": "3C-SiC", "semiconductor_face": "(110)", "contact": "CaAl2", "contact_structure": "relaxed from COD 1010450", "contact_space_group": "Fd-3m", "spin": "none, so any magnetic order is left out", "terminating_element": null, "segregated_element": null, "method": "Periodic cells of alternating semiconductor and contact, each with two interfaces and its own orientation of the contact, which takes the strain. The learned potential PET-MAD chose each cell's endings and arrangement. Our DFT code then relaxed all but the semiconductor's middle in r²SCAN (PAW, 480 eV). A barrier joins r²SCAN's Fermi level to the bulk's HSE06 band edges through the electrostatic potential in that middle, with spin–orbit coupling in the valence edge. It and the interface energy are means of the cell's two interfaces. The interface energy is against the bulk semiconductor and the strained contact, whose strain energy is the learned potential's, at the chemical potentials given, which are in the middle of any range that is left free, and against the pure element for any added atoms. That with no reservoir has each cell at the potentials that favour it least, of those that the two crystals allow. A relaxation has settled once its forces are under 0.12 eV/Å and the next step promises under 0.03 eV, or once they are under 0.35 eV/Å and two steps have gained under 0.03 eV.", "check_against_measurements": {"summary": "This method failed its comparison with measurements on such contacts. Against 8 published barriers of cleanly laid or reacted contacts on bare 6H-SiC, it was 0.39 eV off (root mean square), and 0.18 eV too high on average. Seven more, on oxygen-covered 3C-SiC, were 0.71 eV too low. Over all 15, the difference between two contacts was 0.51 eV off, which is worse than the 0.41 eV of predicting none, and had the right sign in only 12 of 23 pairs that differ by 0.2 eV or more. Most compounds, and interface energies, are unchecked. The calculated gaps are 0.11 to 0.14 eV under the measured ones in Hara's thesis (Kyoto University). So these values are this method's, and aren't known to be a real contact's.", "properties": {}}, "notes": ["with one cell, the barrier is that of the arrangement found, and another search could give a different one", "every interface is clean and at 0 K; the search lets the outer 3 to 4 Å of each crystal mix, which for a reactive metal can take up most or all of the contact, as that may be only 11 Å thick", "the search is short and can miss the lowest arrangement, and the barriers have no image lowering or band bending", "the k-mesh is shifted to leave out the zone's centre, so states at a band's very edge aren't sampled; a negative barrier means that the Fermi level lies in the band, and its size is rough", "VASP supplied the band edges' small steps from the k-mesh to the true extrema, and the spin–orbit shift"], "electron_barrier_eV": 0.71, "hole_barrier_eV": 1.51, "hse06_band_gap_eV": 2.22, "interface_energy_J_per_m2": 1.8, "interface_energy_with_no_reservoir_J_per_m2": 1.87, "values_are": "means over the cells", "cells_without_a_result": 0, "barrier_standard_error_eV": 0.27, "barrier_standard_error_is": "from the 0.27 eV by which such a contact's cells usually scatter", "chemical_potentials_against_the_elements_eV": {"Si": -0.36, "C": -0.36, "Ca": -0.55, "Al": -0.27}, "cells": [{"contact_face": "(110)", "contact_strains_percent": [-5.5, -5.5], "area_angstrom2": 40.2, "formula": "C43Al20Ca10Si42", "electron_barrier_eV": 0.71, "hole_barrier_eV": 1.51, "interface_energy_J_per_m2": 1.8, "rough_electron_barriers_at_the_semiconductors_upper_and_lower_faces_from_the_field_in_its_middle_eV": [0.59, 0.83], "k_mesh": [6, 4, 1], "largest_force_eV_per_angstrom": 0.054, "relaxation_settled": true, "thickest_mixed_layer_angstrom": 0.3, "contact_atoms": 30, "contact_atoms_over_3.6_angstrom_from_the_semiconductors": 19, "structure_from_the_learned_potential": {"lattice_angstrom": [[3.079, 4.354, 0.0], [-6.157, 4.354, 0.0], [1.435, -3.334, 36.93]], "species": ["Al", "Al", "Al", "Al", "Ca", "Ca", "C", "Al", "Al", "C", "C", "Si", "Si", "Si", "C", "Si", "C", "Si", "C", "C", "Si", "Si", "C", "C", "Si", "Si", "C", "C", "Si", "Si", "C", "C", "Si", "Si", "C", "Si", "C", "Si", "C", "Si", "C", "Si", "C", "Si", "C", "Si", "C", "Si", "C", "Si", "C", "Si", "C", "Si", "C", "Si", "C", "Si", "C", "Si", "C", "Si", "C", "Si", "C", "Si", "C", "Si", "C", "Si", "C", "Si", "C", "Si", "C", "Si", "C", "Si", "C", "Si", "C", "Si", "C", "C", "C", "Si", "Si", "Si", "Si", "C", "C", "Si", "C", "Al", "Al", "Ca", "Ca", "Al", "Al", "Ca", "Al", "Al", "Ca", "Al", "Al", "Al", "Ca", "Ca", "Al", "Al", "Al", "Al", "Ca", "Ca", "Al"], "cartesian_positions_angstrom": [[-0.991, 4.496, -15.965], [-5.498, 4.462, -15.817], [1.352, 4.441, -14.808], [-0.244, 2.364, -14.573], [-3.162, 2.88, -14.239], [-3.24, 6.087, -14.13], [-1.462, 1.294, -13.23], [-5.831, 4.659, -12.95], [-0.379, 4.633, -12.883], [-3.065, 7.532, -11.631], [-3.056, 3.336, -11.62], [-1.554, 2.236, -11.576], [1.465, 2.202, -11.533], [-1.449, 6.575, -11.505], [-0.029, 3.297, -11.48], [-3.073, 4.363, -10.072], [-1.537, 1.085, -10.039], [3.066, 4.328, -10.038], [-4.632, 5.428, -10.013], [-1.53, 5.45, -9.993], [0.003, 4.365, -9.969], [-1.538, 2.18, -8.483], [-3.073, 3.278, -8.492], [-3.087, 7.612, -8.484], [1.532, 2.167, -8.467], [-1.534, 6.544, -8.467], [0.002, 3.263, -8.448], [-1.542, 1.091, -6.936], [-3.074, 4.355, -6.941], [-0.005, -0.0, -6.938], [-4.619, 5.436, -6.928], [-1.537, 5.448, -6.928], [-0.0, 4.355, -6.92], [-1.539, 6.533, -5.389], [-3.077, 3.267, -5.394], [-4.618, 6.529, -5.389], [-3.08, 7.62, -5.393], [-1.539, 2.178, -5.391], [0.001, 3.264, -5.384], [-3.079, 4.354, -3.848], [-1.539, 5.442, -3.848], [-6.157, 4.354, -3.848], [-4.618, 5.442, -3.848], [0.0, 4.354, -3.848], [-1.539, 1.088, -3.848], [-1.539, 6.531, -2.309], [-3.079, 3.265, -2.309], [-4.618, 6.531, -2.309], [-3.079, 7.619, -2.309], [-1.539, 2.177, -2.309], [0.0, 3.265, -2.309], [-3.079, 4.354, -0.77], [-1.539, 5.442, -0.77], [-6.157, 4.354, -0.77], [-4.618, 5.442, -0.77], [0.0, 4.354, -0.77], [-1.539, 1.088, -0.77], [-1.539, 6.531, 0.77], [-3.079, 3.265, 0.77], [-4.618, 6.531, 0.77], [-3.079, 7.619, 0.77], [-1.539, 2.177, 0.77], [0.0, 3.265, 0.77], [-3.079, 4.354, 2.309], [-1.539, 5.442, 2.309], [-6.157, 4.354, 2.309], [-4.618, 5.442, 2.309], [0.0, 4.354, 2.309], [-1.539, 1.088, 2.309], [-1.539, 6.531, 3.848], [-3.079, 3.265, 3.848], [-4.618, 6.531, 3.848], [-3.079, 7.619, 3.848], [-1.539, 2.177, 3.848], [0.0, 3.265, 3.848], [-3.076, 4.354, 5.379], [-1.539, 5.437, 5.378], [-6.156, 4.369, 5.38], [-4.614, 5.454, 5.406], [-0.003, 4.348, 5.394], [-1.543, 1.087, 5.408], [-1.546, 6.527, 6.904], [-3.065, 7.623, 6.91], [-3.072, 3.225, 6.912], [-0.022, 3.264, 6.933], [1.533, 2.222, 6.958], [-1.53, 2.131, 7.009], [-3.1, 4.426, 8.317], [0.029, 0.068, 8.395], [-1.562, 5.457, 8.429], [-4.612, 5.49, 8.453], [-0.024, 4.391, 8.462], [1.545, 5.392, 8.566], [-1.94, 6.648, 9.991], [-4.356, 4.894, 10.397], [-1.754, 2.773, 10.514], [1.518, 3.77, 10.811], [-1.078, 5.51, 12.277], [0.449, 1.174, 12.464], [-3.379, 3.868, 13.634], [-0.311, 3.355, 13.654], [1.216, 5.526, 13.678], [-3.384, 7.141, 13.786], [-1.082, 5.516, 15.117], [0.457, 1.168, 15.176], [-1.836, 7.687, 16.612], [-1.848, 2.796, 16.616], [1.226, 3.892, 16.638], [-3.381, 5.509, 16.615], [0.455, 1.173, 18.077], [-1.065, 5.504, 18.071], [-0.312, 3.35, 19.578], [-3.389, 7.158, 19.456], [-3.371, 3.856, 19.538], [1.222, 5.528, 19.579]]}, "structure_relaxed_in_r2scan": {"lattice_angstrom": [[3.079, 4.354, 0.0], [-6.157, 4.354, 0.0], [1.453, -3.322, 36.914]], "species": ["Al", "Al", "Al", "Al", "Ca", "Ca", "C", "Al", "Al", "C", "C", "Si", "Si", "Si", "C", "Si", "C", "Si", "C", "C", "Si", "Si", "C", "C", "Si", "Si", "C", "C", "Si", "Si", "C", "C", "Si", "Si", "C", "Si", "C", "Si", "C", "Si", "C", "Si", "C", "Si", "C", "Si", "C", "Si", "C", "Si", "C", "Si", "C", "Si", "C", "Si", "C", "Si", "C", "Si", "C", "Si", "C", "Si", "C", "Si", "C", "Si", "C", "Si", "C", "Si", "C", "Si", "C", "Si", "C", "Si", "C", "Si", "C", "Si", "C", "C", "C", "Si", "Si", "Si", "Si", "C", "C", "Si", "C", "Al", "Al", "Ca", "Ca", "Al", "Al", "Ca", "Al", "Al", "Ca", "Al", "Al", "Al", "Ca", "Ca", "Al", "Al", "Al", "Al", "Ca", "Ca", "Al"], "cartesian_positions_angstrom": [[-0.99, 4.506, -15.914], [-5.485, 4.451, -15.822], [1.369, 4.442, -14.81], [-0.241, 2.365, -14.605], [-3.164, 2.888, -14.183], [-3.229, 6.106, -14.072], [-1.455, 1.306, -13.233], [-5.825, 4.667, -12.943], [-0.367, 4.613, -12.904], [-3.064, 7.525, -11.645], [-3.06, 3.322, -11.594], [-1.555, 2.245, -11.567], [1.458, 2.205, -11.539], [-1.45, 6.554, -11.511], [-0.035, 3.307, -11.475], [-3.074, 4.365, -10.064], [-1.535, 1.079, -10.044], [3.07, 4.322, -10.04], [-4.635, 5.431, -10.015], [-1.534, 5.45, -9.982], [-0.003, 4.366, -9.966], [-1.538, 2.178, -8.484], [-3.074, 3.278, -8.488], [-3.087, 7.61, -8.486], [1.529, 2.166, -8.468], [-1.534, 6.542, -8.464], [0.002, 3.264, -8.446], [-1.541, 1.09, -6.936], [-3.074, 4.354, -6.939], [-0.005, -0.001, -6.939], [-4.619, 5.436, -6.929], [-1.538, 5.448, -6.925], [-0.001, 4.355, -6.919], [-1.538, 6.533, -5.389], [-3.077, 3.268, -5.391], [-4.619, 6.529, -5.39], [-3.08, 7.62, -5.393], [-1.54, 2.178, -5.392], [-0.0, 3.265, -5.383], [-3.079, 4.354, -3.848], [-1.539, 5.442, -3.848], [-6.157, 4.354, -3.848], [-4.618, 5.442, -3.848], [0.0, 4.354, -3.848], [-1.539, 1.088, -3.848], [-1.539, 6.531, -2.309], [-3.079, 3.265, -2.309], [-4.618, 6.531, -2.309], [-3.079, 7.619, -2.309], [-1.539, 2.177, -2.309], [0.0, 3.265, -2.309], [-3.079, 4.354, -0.77], [-1.539, 5.442, -0.77], [-6.157, 4.354, -0.77], [-4.618, 5.442, -0.77], [0.0, 4.354, -0.77], [-1.539, 1.088, -0.77], [-1.539, 6.531, 0.77], [-3.079, 3.265, 0.77], [-4.618, 6.531, 0.77], [-3.079, 7.619, 0.77], [-1.539, 2.177, 0.77], [0.0, 3.265, 0.77], [-3.079, 4.354, 2.309], [-1.539, 5.442, 2.309], [-6.157, 4.354, 2.309], [-4.618, 5.442, 2.309], [0.0, 4.354, 2.309], [-1.539, 1.088, 2.309], [-1.539, 6.531, 3.848], [-3.079, 3.265, 3.848], [-4.618, 6.531, 3.848], [-3.079, 7.619, 3.848], [-1.539, 2.177, 3.848], [0.0, 3.265, 3.848], [-3.079, 4.351, 5.379], [-1.543, 5.436, 5.38], [-6.161, 4.369, 5.374], [-4.616, 5.453, 5.404], [-0.007, 4.345, 5.398], [-1.548, 1.086, 5.402], [-1.554, 6.526, 6.905], [-3.073, 7.626, 6.901], [-3.074, 3.22, 6.918], [-0.03, 3.267, 6.938], [1.522, 2.227, 6.946], [-1.526, 2.125, 6.998], [-3.107, 4.431, 8.323], [0.025, 0.074, 8.378], [-1.576, 5.462, 8.441], [-4.615, 5.486, 8.441], [-0.034, 4.382, 8.505], [1.543, 5.388, 8.564], [-1.892, 6.646, 10.015], [-4.41, 4.892, 10.374], [-1.711, 2.776, 10.484], [1.539, 3.754, 10.771], [-1.031, 5.509, 12.28], [0.458, 1.182, 12.473], [-3.356, 3.874, 13.654], [-0.305, 3.362, 13.659], [1.237, 5.524, 13.69], [-3.381, 7.147, 13.776], [-1.078, 5.536, 15.115], [0.477, 1.165, 15.172], [-1.831, 7.693, 16.608], [-1.827, 2.802, 16.616], [1.221, 3.904, 16.632], [-3.372, 5.523, 16.618], [0.466, 1.182, 18.073], [-1.046, 5.509, 18.07], [-0.296, 3.348, 19.566], [-3.367, 7.15, 19.482], [-3.36, 3.86, 19.542], [1.25, 5.525, 19.555]]}}], "notes_on_the_results": {"notes": ["the search could add or remove atoms at the chemical potentials given, as if from a reservoir, and the interface energy includes what that gained; had the two crystals been their only source, with pure elements left over, the same cells would give 1.87 J/m², or less if those elements reacted in turn"]}, "run_times": ["structure search with the learned potential PET-MAD (115 atoms): 557 s on 16 vCPUs (AMD EPYC).", "r²SCAN relaxation in our DFT code (115 atoms): 60 s on 16 vCPUs (AMD EPYC).", "r²SCAN single point in our DFT code (115 atoms): 166 s on 16 vCPUs (AMD EPYC)."]}